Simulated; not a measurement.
{"formula": "Ag3Zn7Al2", "space_group": "P2/m", "property": "Bader charges", "method": {"name": "r²SCAN, with Bader's analysis of the density", "program": "our DFT code", "known_error": "In our tests on over 100 crystals, our DFT code's and VASP's mean charges of an element differed by 0.01 e in the median, and by about 0.3 e at most, in perchlorates, where our DFT code's match a calculation with all the electrons."}, "notes": ["Sites are numbered by element in the order of the structure's list, and are given only where an element's atoms differ by 0.05 e or more.", "A Bader charge is not an oxidation state: in a salt it's usually smaller, and in an alloy it also counts how the atoms share the space.", "Our own script averages the atoms' charges, and gives any maximum of the density on a bond between two like atoms of a non-metal or metalloid to those atoms.", "Electrons between the atoms, as in an electride, count as an atom's unless the density has a maximum there."], "values": {"mean_charges_e": {"Ag": -0.38, "Zn": -0.02, "Al": 0.65}, "charges_of_unlike_sites_e": {"Ag1": -0.32, "Ag2": -0.41, "Zn1": 0.17, "Zn2": -0.02, "Zn3": 0.04, "Zn4": -0.18}, "mean_basin_volumes_Å3": {"Ag": 19.1, "Zn": 15.0, "Al": 14.4}}, "structure": {"cell": {"a": 4.427, "b": 2.752, "c": 15.867, "beta": 97.99}, "sites": [["Ag", "1a", 0, 0, 0], ["Ag", "2n", 0.2973, 0.5, 0.6232], ["Zn", "1e", 0.5, 0.5, 0], ["Zn", "2m", 0.233, 0, 0.4614], ["Zn", "2m", 0.2923, 0, 0.8517], ["Zn", "2n", 0.2193, 0.5, 0.1557], ["Al", "2m", 0.1681, 0, 0.2963]], "relaxed_in": "r²SCAN", "starting_structure": "a calculated one from the Alexandria database"}, "ground_state": {"method": "r²SCAN", "program": "our DFT code", "energy_above_hull_meV_per_atom": 101, "magnetic_order": "none"}, "run_times": {"this_property": ["Our DFT code, r²SCAN single point with Bader charges (12 atoms, 504 k-points): 25 s on 16 vCPUs (Intel Xeon)."]}}